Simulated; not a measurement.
{"property": "capture of carriers at a defect's level", "host": "crystalline InGaZnO₄, with Ga and Zn ordered in rows", "formula": "InGaZnO4", "space_group": "P2/m", "defect": "Li on a site of Zn next to N on a site of O", "symbol": "Li_Zn–N_O", "level": "(+2/+1)", "lies_on": "site 3 of O's 4 kinds (2 Ga and 2 Zn at a mean 2.03 Å in the crystal)", "method": "Every value is calculated by DFT, and not measured, in our plane-wave PAW DFT code. Each is under its method's name: the screened hybrid HSE06; DD-r²SCAN, which is r²SCAN with a share of 1/ε∞ = 0.247 of unscreened exact exchange; the middle-range hybrid HISS; or plain r²SCAN, whose gap is too narrow. The cell has 168 sites, on r²SCAN's lattice, with one mean-value k-point and smooth cutoffs centred on 510 eV (HSE06 and HISS) and 540 eV (DD-r²SCAN and r²SCAN). Each charge's start came from a search of many sites, shapes and spins in r²SCAN and HSE06, on an earlier build. HSE06 relaxed those starts. To find two states that a downhill path joins, one charge's structure is then given the other charge and relaxed. Each method relaxed both states at those spins, and followed each along the line through the minima, with closed shells kept unpolarised. Lower electronic states were searched for at both minima's structures, and not at the other points. The points take a looser SCF tolerance than the default, which moved a test's energy by under 0.2 meV. Where the carrier leaves its orbital on the defect, the difference of the two curves is extended as a straight line. Levels have Kumagai and Oba's correction (Phys. Rev. B 89, 195205), and count from that method's own band edges. The ions beyond the cell are added, as a second vibration that a point charge displaces, to the relaxation energies, Huang–Rhys factors, light, barriers and cross-sections. Cross-sections follow Alkauskas, Yan and Van de Walle (Phys. Rev. B 90, 075202), on each method's anharmonic curves. All take HSE06's electron–phonon coupling with the bands within 26 meV of the edge, uncorrected for the cell's charge, and a point charge's Sommerfeld factor at HSE06's harmonic mean mass. That analysis is by our own code. There is no spin–orbit coupling, dispersion term, vibrational entropy or narrowing of the gap by vibrations.", "lab_check": {"result": "This kind missed most of the marks that were set before it was compared with measurements. Only its levels passed. The figures are HSE06's, mostly for Si, Ge and GaN, and no gate oxide or silicon nitride was checked.", "levels": "Passed in HSE06 and DD-r²SCAN, and missed in the other two. 55 of 57 were found, and missed by 0.13 eV on average (10% of the gap), and by up to 0.67. DD-r²SCAN's missed by 0.13, HISS's by 0.18 and r²SCAN's by 0.28. Differences within a host missed by 0.14 eV, which is 90% of their mean size, though those over 0.2 eV had the right sign in 93% of pairs. The only three in oxides (Ga₂O₃ and ZnO) were all about 0.4 eV too shallow (34 to 71% of their depth). HSE06's gaps of GaN and AlN are 8% too narrow, and the other hybrids' 5 to 16% too wide. Oxides' gaps may be further off.", "relaxation_energies": "Missed. 20 were too large by 0.17 eV on average (53% of the measured mean), as an offset and not a factor, and the other hybrids' were larger still. In GaN about 0.07 eV of that comes from how the measured ones are defined. Changes within a host were good to 28%, and those over 0.1 eV had the right sign in 96% of pairs. Ten phonon energies were 37% too low, largely as they leave out the ions beyond the cell.", "light": "Missed. All 16 energies were too low, by 0.45 eV on average (17%; DD-r²SCAN's missed by 12% and HISS's by 11%) and by up to 1.3 in ZnO, though changes over 0.2 eV within a host all had the right sign. Ten widths in GaN were within 11% on average, but their order was unreliable.", "cross_sections": "Missed badly. 30 of 44 got a value. The 16 that release under three times their relaxation energy were off by a median factor of 10, and by up to 10⁵. The other 14 were off by a median factor of about 6,000, and by up to 10¹⁰ or more, nearly all too low, as were all 7 at attractive centres.", "barriers": "Missed. The cross-sections' own had a value for only 11, which missed by 0.02 eV on average, or as much as their size. Of the 16 classical barriers on the curves, 8 were under 0.1 eV, and the rest were 0.12 to 2.3 eV. So a high barrier or a small cross-section here doesn't show that the real capture is slow."}, "known_error": "A random sample, of 69 levels of 25 defects, was repeated in HSE06 in a cell about twice as large, at one k-point. In gaps over 2 eV the levels moved by 0.3% of the gap on average, the relaxation energies by 1.5% of their mean and the barriers by 5% of theirs. In narrower gaps those were 1.3%, 7% and 27%, the last mostly in a few cases. Cross-sections typically moved under twofold, but at worst by over 10⁵ (in Ge). By the later, fuller set of those repeats, about one in nine distances between the minima, and one in seven Huang–Rhys factors, moved by 10% or more. Searching 26 crossings in all coordinates changed their barriers by about 20% of their mean, and lowered 5 by over 0.1 eV. In a small cell, VASP's HSE06 repeated 172 sums of the two relaxation energies to 0.3% of their mean in the wider gaps, and to 0.5% in the narrower. In one more it ended in another electronic state, and was 55% higher. A barrier that rests on an extended curve is rough. Searching 61 defects again, with three times the random moves, found a lower state at 7 of their 183 stable charges (4%).", "definitions": "Q is the mass-weighted distance along the straight line from the higher charge's minimum (x = 0) to the lower's (x = 1). A charge's relaxation energy is its energy at the other's structure above its own minimum. Its phonon energy is from the cell's curvature along Q about that minimum, and its Huang–Rhys factor counts the phonons in its relaxation. A barrier on the curves is the least classical energy at which the two states meet, with the carrier at its band's edge. Tunnelling or a crossing off the line can make a real activation energy far lower, and a repulsive centre's field adds to it. Marcus's is (released − λ)²/4λ, for the mean relaxation energy λ, where the two are within twofold. A capture is inverted if it releases more than the final charge's relaxation energy. Light's energies are vertical ones, between the level and that band's edge. They're given where they lie in the gap and both charges keep the carrier on the defect, and don't show that it glows. A width is at half height, for a Gaussian. It takes one vibration along the line for all those in the cell, and so is narrower than they would give wherever soft and stiff ones both take part. A cross-section is for direct capture by many phonons alone, into one final structure, and is the coefficient over √(3kT/m), with the density-of-states mass. It leaves out capture through excited or hydrogen-like states, other vibrations, Auger capture and light, so a real one can be far larger. The carrier is taken to be in its band, though many oxides trap holes by themselves. A host's atom between the sites, with an empty site beside it, has sometimes just swung aside by about 1 Å, with its bonds whole. A small v is a vacancy.", "notes_with_values_in_HSE06_unless_they_name_another_method": ["Some of these results are doubtful; see the notes after them."], "band_gap_eV": {"HSE06": 3.02, "DD-r²SCAN": 4.08, "HISS": 4.04, "r²SCAN": 1.79}, "level_above_valence_band_eV": {"HSE06": 1.15, "DD-r²SCAN": 1.84, "HISS": 1.81, "r²SCAN": 0.22}, "distance_between_the_minima_u½Å": {"HSE06": 4.82, "DD-r²SCAN": 5.38, "HISS": 5.55, "r²SCAN": 4.61}, "longest_move_of_an_atom_Å": {"HSE06": 0.51, "DD-r²SCAN": 0.63, "HISS": 0.65, "r²SCAN": 0.47}, "part_of_each_relaxation_energy_from_ions_beyond_the_cell_eV": 0.26, "states": [{"charge": 2, "net_spin_μB": 2, "structure_in_HSE06": "One N lies 0.92 Å from a 4-fold site of O, with 1 O at 1.23 Å, 1 Ga at 1.99 Å and 1 Li at 2.37 Å. One Li lies 0.59 Å from a 5-fold site of Zn, with 4 O at 1.80 to 1.96 Å and 1 N at 2.37 Å. Those two atoms are 2.37 Å apart. Of the host's other atoms, these have drawn apart: Ga–O from 1.87 to 2.86 Å.", "relaxation_is_a_rough_one_from_an_extended_curve_in": "r²SCAN", "relaxation_energy_eV": {"HSE06": 1.4, "DD-r²SCAN": 1.56, "HISS": 1.66, "r²SCAN": 1.15}, "phonon_energy_meV": {"HSE06": 21, "DD-r²SCAN": 21, "HISS": 21, "r²SCAN": 20}, "Huang_Rhys_factor": {"HSE06": 57.0, "DD-r²SCAN": 67.0, "HISS": 72.0, "r²SCAN": 47.0}}, {"charge": 1, "net_spin_μB": 1, "structure_in_HSE06": "One N lies 0.50 Å from a 4-fold site of O, with 1 O at 1.33 Å, 2 Ga at 1.89 to 2.12 Å and 1 Zn at 2.32 Å. One O lies between the sites, with 1 N at 1.33 Å, 1 Li at 1.81 Å, 3 Ga at 2.36 to 2.97 Å, 5 O at 2.65 to 3.02 Å and 1 Zn at 2.79 Å. One Li lies 0.58 Å from a 5-fold site of Zn, with 4 O at 1.80 to 1.96 Å. A 4-fold site of O is empty, 2.23 Å from the N, 1.07 Å from the O and 2.52 Å from the Li.", "relaxation_energy_eV": {"HSE06": 1.52, "DD-r²SCAN": 1.59, "HISS": 1.65, "r²SCAN": 1.33}, "phonon_energy_meV": {"HSE06": 29, "DD-r²SCAN": 30, "HISS": 30, "r²SCAN": 27}, "Huang_Rhys_factor": {"HSE06": 47.0, "DD-r²SCAN": 49.0, "HISS": 49.0, "r²SCAN": 43.0}}], "electron_capture": {"reaction": "Li_Zn–N_O(+2) + e⁻ → Li_Zn–N_O(+1)", "centre": "attractive", "energy_released_eV": {"HSE06": 1.87, "DD-r²SCAN": 2.24, "HISS": 2.24, "r²SCAN": 1.57}, "barrier_rests_on_an_extended_curve_in": "HSE06 and r²SCAN", "barrier_on_the_curves_eV": {"HSE06": 0.02, "DD-r²SCAN": 0.09, "HISS": 0.08, "r²SCAN": 0.01}, "Marcus's_barrier_eV": {"HSE06": 0.03, "DD-r²SCAN": 0.07, "HISS": 0.05, "r²SCAN": 0.02}, "emitted_light_eV": {"HSE06": 0.35, "DD-r²SCAN": 0.65, "HISS": 0.58, "r²SCAN": 0.24}, "its_width_at_0_K_eV": {"DD-r²SCAN": 0.45, "HISS": 0.45}, "absorbed_light_that_frees_the_carrier_eV": {"DD-r²SCAN": 3.8, "HISS": 3.9}, "doubts_on_the_cross_section": "With the coupling at Li_Zn–N_O(+2) instead, HSE06 gives 3.4e-14 cm². A value over 1.7e-13 cm² passes what s-wave scattering allows at 300 K, so it only shows that the capture is very fast.", "direct_multiphonon_cross_section_at_300_K_cm²": {"HSE06": 8.3e-13, "DD-r²SCAN": 1.4e-13, "HISS": 2.4e-13, "r²SCAN": 1.1e-12}, "its_range_among_the_hybrids_in_decades": 0.8, "in_HSE06": {"coupling_eV_per_u½Å": 0.066, "coupling_taken_at": "Li_Zn–N_O(+1)", "Sommerfeld_factor_at_300_K": 14.0, "coefficient_at_300_K_cm³_per_s": 1.9e-05, "cross_section_cm²": {"150 K": 1.3e-12, "450 K": 6.1e-13}, "its_activation_energy_near_300_K_eV": -0.02}}, "hole_capture": {"reaction": "Li_Zn–N_O(+1) + h⁺ → Li_Zn–N_O(+2)", "centre": "repulsive", "energy_released_eV": {"HSE06": 1.15, "DD-r²SCAN": 1.84, "HISS": 1.81, "r²SCAN": 0.22}, "barrier_rests_on_an_extended_curve_in": "DD-r²SCAN and r²SCAN", "barrier_on_the_curves_eV": {"HSE06": 0.02, "DD-r²SCAN": 0.02, "HISS": 0.01}, "Marcus's_barrier_eV": {"HSE06": 0.02, "DD-r²SCAN": 0.01, "HISS": 0.0, "r²SCAN": 0.21}, "emitted_light_eV": {"DD-r²SCAN": 0.29, "HISS": 0.15}, "absorbed_light_that_frees_the_carrier_eV": {"HSE06": 2.67, "DD-r²SCAN": 3.44, "HISS": 3.46, "r²SCAN": 1.55}, "doubts_on_the_cross_section": "The coupling along the line is very weak, as it is where symmetry forbids it, so other vibrations, or a band just past the edge, may carry the capture.", "direct_multiphonon_cross_section_at_300_K_cm²": {"HSE06": 2.8e-19, "DD-r²SCAN": 3.1e-19, "HISS": 5.5e-19, "r²SCAN": 5.7e-23}, "its_range_among_the_hybrids_in_decades": 0.3, "in_HSE06": {"coupling_eV_per_u½Å": 0.0032, "coupling_taken_at": "Li_Zn–N_O(+2)", "Sommerfeld_factor_at_300_K": 0.00055, "coefficient_at_300_K_cm³_per_s": 2.3e-12, "cross_section_cm²": {"150 K": 2.9e-20, "450 K": 7.6e-19}, "its_activation_energy_near_300_K_eV": 0.07}}, "agreement_between_methods": {"the_level_lies": {"in the gap's lower half": "HSE06, DD-r²SCAN, HISS and r²SCAN"}, "the_lower_barrier_on_the_curves_is": {"neither, within 0.05 eV or both too high": "HSE06", "the hole's": "DD-r²SCAN and HISS", "the electron's": "r²SCAN"}, "the_electron's_capture_is": {"inverted": "HSE06, DD-r²SCAN, HISS and r²SCAN"}, "the_hole's_capture_is": {"not inverted": "HSE06 and r²SCAN", "inverted": "DD-r²SCAN and HISS"}, "range_of_λ_among_the_hybrids_as_percent_of_its_mean": 13}, "atoms_in_HSE06": {"orbital_that_takes_the_carrier": "By Löwdin's projections at x = 0.4 and one k-point, which can make like atoms differ, it has 39% on N1 (mostly p), 33% on O1 (mostly p) and 5% on Ga1 (mostly p), and 1% on the half of the atoms that is furthest from the defect.", "bonds_and_near_distances_that_change_most_Å_from_+2_to_+1": ["Ga2–N1 2.899 → 2.121", "N1–Li1 2.372 → 2.503", "Zn1–N1 2.438 → 2.315", "O1–Li1 1.931 → 1.811", "Ga2–O6 1.877 → 1.979", "Ga1–N1 1.994 → 1.894"], "columns": "atom | place at x = 0, in Å from the defect's middle | move to x = 1, in Å | moments at x = 0 and 1, in μB | Bader charges likewise", "nearest_atoms": ["N1 | 0.47 -0.39 1.02 | -0.04 0.43 0.27 | 0.98 0.41 | -0.18 -0.64", "Li1 | -0.47 0.39 -1.02 | 0.04 0.03 -0.01 | 0.02 0.01 | 0.89 0.88", "O1 | 0.89 -0.65 -0.11 | -0.06 0.36 0.18 | 0.65 0.40 | -0.61 -0.70", "O2 | -0.08 0.15 -2.76 | -0.01 0.00 -0.03 | 0.01 0.00 | -1.34 -1.34", "O3 | -1.82 -0.85 -0.39 | 0.01 0.01 -0.04 | 0.03 0.01 | -1.36 -1.36", "O4 | 0.02 2.09 -0.18 | -0.03 0.10 -0.17 | 0.02 0.01 | -1.35 -1.36", "Ga1 | 1.99 -1.04 2.13 | -0.15 0.12 -0.02 | 0.10 0.02 | 1.92 1.91", "Zn1 | -1.79 -0.90 1.78 | 0.11 0.09 -0.03 | 0.04 0.05 | 1.34 1.34", "O5 | 1.81 -2.75 1.52 | -0.04 0.09 -0.03 | 0.02 0.00 | -1.32 -1.33", "Ga2 | 0.01 2.38 1.75 | 0.01 -0.29 -0.09 | 0.02 0.03 | 1.93 1.93", "O6 | 0.03 1.98 3.58 | 0.01 0.00 0.06 | 0.01 0.01 | -1.32 -1.33"]}, "curves_in_HSE06": {"columns": "x | Q in u½Å | the cell's energy in eV above its own minimum, of Li_Zn–N_O(+2) | of Li_Zn–N_O(+1). Brackets mark a point that the curve leaves out, as one charge's electrons are changing their state there or before it, and a dash one that wasn't obtained.", "points": ["-1.37 | -6.59 | 2.612 | –", "-1.02 | -4.90 | 1.409 | –", "-0.68 | -3.26 | 0.610 | (2.718)", "-0.34 | -1.63 | 0.149 | (2.098)", "0.00 | 0.00 | 0.000 | 1.258", "0.20 | 0.96 | 0.049 | 0.855", "0.40 | 1.93 | 0.192 | 0.523", "0.60 | 2.89 | 0.423 | 0.261", "0.80 | 3.85 | 0.737 | 0.075", "1.00 | 4.82 | 1.137 | 0.000", "1.28 | 6.19 | (1.770) | 0.244", "1.43 | 6.88 | – | 0.652", "1.58 | 7.62 | – | 1.468", "1.72 | 8.27 | – | 2.680"]}, "host_crystal": {"primitive_cell_Å": ["6.6346 0.0248 0.0275", "-1.6479 2.8543 0.0000", "1.6985 0.9806 8.6074"], "supercell_matrix": [[-2, -3, 1], [0, 3, -1], [-1, -3, -1]], "nearest_image_Å": 13.2, "means_over_directions_in_r²SCAN": {"optical_permittivity": 4.05, "static_permittivity": 11.9, "mean_longitudinal_optical_phonon_meV": 70}, "masses_of_one_band_and_valley_in_HSE06": {"electron": {"density_of_states": 0.25, "harmonic_mean": 0.25}, "hole": {"density_of_states": 2.1, "harmonic_mean": 1.7}}}, "notes_on_the_results": {"notes_with_values_in_HSE06_unless_they_name_another_method": ["Li_Zn–N_O(+2) is never the lowest charge (a negative U), by at least 0.32 eV: +3 and -1 are equal at 1.29 eV from the valence band's edge, though their lowest states and its own aren't all on one kind of site.", "This Li_Zn–N_O(+1) lies 0.17 eV above the lowest that was found at that charge, and so is metastable. The level between the two charges' lowest states is at 0.98 eV from the valence band's edge.", "Li_Zn–N_O(+1) is never the lowest charge (a negative U), by at least 0.00 eV: +3 and -1 are equal at 1.29 eV from the valence band's edge, though their lowest states and its own aren't all on one kind of site.", "In DD-r²SCAN and HISS an atom moves by over 0.6 Å, so one straight vibration describes the change only roughly."]}, "run_times": ["HSE06 relaxation and search for lower electronic states in our DFT code, 4 runs (168 atoms): 29 to 73 s each on one H100.", "HSE06 in our DFT code: both charges' relaxations, the points of both curves, and the searches for lower electronic states (168 atoms): 267 s on one H100.", "HSE06 relaxation of the perfect supercell, and band edges in the primitive cell, in our DFT code (168 atoms): 20 s on one H200.", "HSE06 electron–phonon couplings with the band edges in our DFT code (168 atoms): 205 s on one H100.", "DD-r²SCAN in our DFT code: both charges' relaxations, the points of both curves, and the searches for lower electronic states (168 atoms): 390 s on one H100.", "DD-r²SCAN relaxation of the perfect supercell, and band edges in the primitive cell, in our DFT code (168 atoms): 27 s on one H200.", "HISS in our DFT code: both charges' relaxations, the points of both curves, and the searches for lower electronic states (168 atoms): 419 s on one H100.", "HISS relaxation of the perfect supercell, and band edges in the primitive cell, in our DFT code (168 atoms): 41 s on one H200.", "r²SCAN in our DFT code: both charges' relaxations, the points of both curves, and the searches for lower electronic states (168 atoms): 1,347 s on 32 vCPUs (AMD EPYC 9755).", "r²SCAN relaxation of the perfect supercell, and band edges in the primitive cell, in our DFT code (168 atoms): 18 s on 32 vCPUs (AMD EPYC)."]}